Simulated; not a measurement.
{"formula": "Na2Tl3PuO6", "space_group": "C2/m", "property": "magnetic ground state among collinear orders", "method": {"name": "r²SCAN", "program": "dft", "known_error": "On compounds of Ce, Yb and the actinides in our tests, it told rightly whether a magnet has a net moment or is an antiferromagnet in 29 of 41, and gave moments to 30 of 43 that have no magnetic order."}, "notes": ["The moments are spins alone, and a site's is that within a sphere whose radius is about 0.4 of its atom's shortest bond.", "A label such as O1 counts that element's sites, in the structure's order.", "The values with spin–orbit coupling rest on a further run, with no atom moved and the spins started along c. All the others leave it out. A small change in an actinide's spin doesn't show that the coupling matters little.", "A partly filled 5f shell has several states in r²SCAN, and a calculation can end in one that is up to 0.1 eV per atom above the lowest, with another gap and another ranking of the magnetic orders.", "The moments on plutonium are the spins alone, without the orbital moment, which opposes the spin and is usually as large or larger. The real moments on plutonium, and their order, may be quite different, or they may vanish.", "r²SCAN puts the filled 5f levels of plutonium too high and the empty ones too low, so the real gap may be much wider than r²SCAN's, as it was by 1.5 to 2 eV in our tests of three dioxides.", "With spin–orbit coupling a gap in r²SCAN is usually too narrow, so it needn't be nearer the real one than the gap without."], "caution": "Some of these results are doubtful; see the notes after them.", "values": {"magnetic_order": "antiferromagnetic", "kind_of_order_is_decided_in_this_method": true, "net_moment_μB_per_formula_unit": 0.0, "site_moments_μB": {"Pu": [1.17, -1.17], "O1": [0.06, -0.06], "O2": [0.06, -0.06]}, "with_spin_orbit": {"sizes_of_spin_moments_μB": {"Pu": 1.08}}, "without_it_on_the_same_k_points": {"sizes_of_spin_moments_μB": {"Pu": 1.18}}, "list_of_orders": [{"order": "the ground state's order (spins opposed in none of the Pu–Pu pairs at 6.06 Å and all at 6.48 Å)", "energy_meV_per_magnetic_atom": -1.5}, {"order": "spins opposed in 2/3 of the Pu–Pu pairs at 6.06 Å and all at 6.48 Å", "energy_meV_per_magnetic_atom": -1.0}, {"order": "spins opposed in 2/3 of the Pu–Pu pairs at 6.06 Å and none at 6.48 Å", "energy_meV_per_magnetic_atom": -0.9}, {"order": "parallel spins", "energy_meV_per_magnetic_atom": 0}]}, "structure": {"cell": {"a": 6.055, "b": 10.488, "c": 6.481, "beta": 105.5}, "sites": [["Na", "4g", 0, 0.1674, 0], ["Tl", "2c", 0, 0, 0.5], ["Tl", "4h", 0, 0.3311, 0.5], ["Pu", "2b", 0, 0.5, 0], ["O", "4i", 0.2988, 0, 0.2225], ["O", "8j", 0.1977, 0.3664, 0.1657]], "relaxed_in": "r²SCAN", "starting_structure": "a calculated one from the Alexandria database"}, "ground_state": {"method": "r²SCAN", "program": "dft", "energy_above_hull_meV_per_atom": 47}, "notes_on_the_results": {"notes": ["By their coarse meshes of k-points, the list's energies can be several meV off.", "Spins are parallel out to 6.06 Å, and opposed in all of the Pu–Pu pairs at 6.48 Å and in all at 7.60 Å. The spins form alternating (001) layers, 6.2 Å apart. With its spins parallel, the net moment is 1.00 μB per formula unit, which counts the spin outside the spheres too.", "This is the lowest state found from seven collinear starts. The list's distances and energies, per Pu, are from rougher runs with fewer k-points, on the structure relaxed from parallel spins. With the full k-points, and relaxed only where that promised a gain, this state lies 1.5 meV per Pu below parallel spins. Relaxing this order promised next to no gain, so its structure is the one to which the parallel start relaxed. The list leaves out the state without moments, which lies at +694."]}}